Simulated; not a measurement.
{"formula": "Sc2Fe3Si", "space_group": "R-3m", "property": "Bader charges", "method": {"name": "r²SCAN, with Bader's analysis of the density", "program": "our DFT code", "known_error": "In our tests on over 100 crystals, our DFT code's and VASP's mean charges of an element differed by 0.01 e in the median, and by about 0.3 e at most, in perchlorates, where our DFT code's match a calculation with all the electrons."}, "notes": ["A Bader charge is not an oxidation state: in a salt it's usually smaller, and in an alloy it also counts how the atoms share the space.", "Our own script averages the atoms' charges, and gives any maximum of the density on a bond between two like atoms of a non-metal or metalloid to those atoms.", "Electrons between the atoms, as in an electride, count as an atom's unless the density has a maximum there.", "The remaining notes are on the crystal's structure and ground state.", "r²SCAN puts the magnetic metals Cr, Fe and Co too low in energy beside many of their compounds, so one that has been made can seem unstable, most of all where that element is among its competing phases.", "r²SCAN can give a metal moments that are too large, or that the real one lacks, and can choose the wrong order."], "caution": "The crystal's structure or ground state is in some doubt; see the notes after the results.", "values": {"mean_charges_e": {"Sc": 1.45, "Fe": -0.64, "Si": -1.0}, "mean_basin_volumes_Å3": {"Sc": 10.9, "Fe": 15.7, "Si": 18.2}}, "structure": {"cell": {"a": 4.986, "c": 12.122}, "sites": [["Sc", "6c", 0, 0, 0.3768], ["Fe", "9d", 0.5, 0, 0.5], ["Si", "3a", 0, 0, 0]], "relaxed_in": "r²SCAN", "starting_structure": "a calculated one from the Alexandria database"}, "ground_state": {"method": "r²SCAN", "program": "our DFT code", "energy_above_hull_meV_per_atom": 21, "magnetic_order": "antiferromagnetic"}, "notes_on_the_results": {"notes": ["The remaining notes are on the crystal's structure and ground state.", "The crystal lies 21 meV per atom above another structure of this formula, one from the Materials Project in space group P6_3/mmc."]}, "run_times": {"this_property": ["Our DFT code, r²SCAN single point with Bader charges (12 atoms, 500 k-points, spin-polarised): 17 s on 16 vCPUs (Intel Xeon)."]}}